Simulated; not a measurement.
{"formula": "LaY15O24", "space_group": "C2", "property": "surface energy and band edges", "of": {"face": "(0 0 1)", "terminations": ["YO3, with LaY at 0.17 Å beneath it as cut", "YO2, with O at 0.16 Å, 2 Y at 0.27 Å, YO3 at 0.49 Å and YO2 at 1.95 Å beneath it as cut"]}, "method": {"name": "r²SCAN on a slab, with HSE06 for the band edges that are marked so", "program": "dft", "known_error": "In our tests on ten faces, ionisation energies were on average 0.4 eV off in HSE06 and 0.8 in r²SCAN, and up to 1.1 and 1.7 too low (MgO), and seven faces' affinities 0.3 and 0.4 eV off on average, and up to 0.9 and 1.2; the surface energy is untested."}, "notes": ["The band edges are the crystal's own, and leave out the face's states in the gap, which either side may hold.", "The cut breaks 12.5 Y–O (2.27 to 2.35 Å) and 2.5 La–O (2.35 to 2.46 Å) bonds per nm², for the two new faces together.", "The slab's two sides differ, so its energy and stress are their means, and any pair of numbers is in the order of the terminations.", "The slab is bare and stoichiometric. A learned potential (PET-OMat) chose its cut and starting positions, from which r²SCAN relaxed it, with its middle held. A reconstruction may have been missed.", "The remaining notes are on the crystal's structure and ground state.", "The gap in r²SCAN is typically 20 to 30% too narrow, by our tests."], "caution": "Some of these results are doubtful; see the notes after them.", "structure": {"cell": {"a": 15.03, "b": 10.663, "c": 10.654, "beta": 134.82}, "sites": [["La", "2a", 0, 0.0006, 0], ["Y", "2a", 0, 0.5058, 0], ["Y", "2b", 0, 0.4396, 0.5], ["Y", "2b", 0, 0.9404, 0.5], ["Y", "4c", 0.0324, 0.7202, 0.2847], ["Y", "4c", 0.0342, 0.2244, 0.7833], ["Y", "4c", 0.2473, 0.2197, 0.745], ["Y", "4c", 0.2476, 0.4712, 0.5282], ["Y", "4c", 0.2491, 0.4733, 0.033], ["Y", "4c", 0.2486, 0.7244, 0.7482], ["O", "4c", 0.1087, 0.0923, 0.7068], ["O", "4c", 0.1094, 0.3534, 0.0115], ["O", "4c", 0.1092, 0.5925, 0.5117], ["O", "4c", 0.1159, 0.8459, 0.2209], ["O", "4c", 0.117, 0.3217, 0.4773], ["O", "4c", 0.1201, 0.6255, 0.981], ["O", "4c", 0.1195, 0.8224, 0.7605], ["O", "4c", 0.1243, 0.1264, 0.2712], ["O", "4c", 0.1506, 0.5792, 0.2806], ["O", "4c", 0.151, 0.8633, 0.5222], ["O", "4c", 0.1537, 0.3634, 0.7831], ["O", "4c", 0.158, 0.0887, 0.0239]], "relaxed_in": "r²SCAN", "starting_structure": "a guess, made by putting other elements into another crystal's structure, and relaxing or resizing it with learned potentials", "slab": {"atoms": 120, "thickness_A": 22.7, "surface_cell": {"a": 9.21, "b": 9.21, "gamma": 109.3}}}, "values": {"mean_surface_energy_J_per_m2": 1.27, "ionisation_energy_eV": [4.82, 5.26], "electron_affinity_eV": [0.3, 0.74], "ionisation_energy_hse06_eV": [5.48, 5.94], "electron_affinity_hse06_eV": [-0.04, 0.42], "filled_surface_states_above_valence_top_eV": 0.34, "empty_surface_states_below_conduction_bottom_eV": 0.78, "mean_tensile_surface_stress_averaged_over_directions_N_per_m": 0.4, "outer_atoms_move_out_from_slab_middle_A": [{"Y": -0.26, "O": -0.1}, {"O": -0.05, "Y": -0.22}]}, "ground_state": {"method": "r²SCAN", "program": "dft", "energy_above_hull_meV_per_atom": 7, "magnetic_order": "none"}, "notes_on_the_results": {"notes": ["The lowest of the face's empty states lies only 1.08 eV under the lower of the two vacuum levels. If it's on that side, it may reach well outside the face.", "Another cut of this face gives 1.32 J/m², as the mean of its two sides."]}, "run_times": {"this_property": ["The learned potential PET-OMat, first guess at the structure, which DFT may not use (40 atoms): 8 s on 4 vCPUs (Intel Xeon).", "The learned potential PET-OMat, screening and relaxations of candidate slabs, 5 runs: from 66 s (at most 128 atoms, 1 face) to 5.9 min (at most 128 atoms, 12 faces) on 16 vCPUs, summing to 14 min.", "r²SCAN single point, 20 runs: from 13 s (40 atoms, 32 k-points) to 2.7 min (240 atoms, 4 k-points, cell with vacuum) on 16 vCPUs, summing to 23 min.", "r²SCAN relaxation in a fixed cell, 6 runs (4 k-points, cell with vacuum): from 30 s (80 atoms, 4 steps) to 4.8 min (240 atoms, 5 steps) on 16 vCPUs (AMD EPYC), summing to 11 min.", "r²SCAN single point with band energies, 3 runs (bands at 14 k-points, cell with vacuum): from 2.5 min (120 atoms, 9 k-points) to 12 min (240 atoms, 4 k-points) on 16 vCPUs, summing to 18 min.", "r²SCAN single point with band energies, 2 runs (40 atoms, bands at 1 k-point): 14 s (2×2×2 k-mesh) and 23 s (16 k-points) on 4 vCPUs (AMD EPYC).", "HSE06 single point with band energies (40 atoms, 2×2×2 k-mesh, bands at 2 k-points): 49 s on 16 vCPUs (AMD EPYC).", "HSE06 single point, 3 runs (cell with vacuum): from 1.8 min to 2.2 min (both of those: 80 atoms, 4 k-points) on 16 vCPUs (AMD EPYC), summing to 6.1 min.", "Together these used 19 vCPU-hours.", "These runs were for 7 cuts of its faces together."]}}